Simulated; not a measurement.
{"formula": "Na3PS4", "space_group": "P-42_1c", "property": "the electronic and static permittivities, Born charges and optical vibrations at Γ", "method": {"name": "the dielectric response, starting from the crystal as relaxed in r²SCAN+D3", "program": "our DFT code", "run_in": "r²SCAN+D3", "as_run": ["Our DFT code calculated the response to a field and the vibrations at Γ by perturbation theory in r²SCAN+D3, for the relaxed crystal."], "by_quantity": ["birefringence: r²SCAN+D3, of the electrons alone, at long wavelengths; in size", "refractive index: r²SCAN+D3, of the electrons alone, at long wavelengths"], "in_general": "Perturbation theory gives the electronic permittivity and, except in most magnets, the Born charges. Where it can't take the ground state's functional, another stands in. Harmonic vibrations give the ions' part. Against measurements, r²SCAN's electronic permittivity was typically 5% off (HSE06's 2%), at worst 31% high or 66% low, and the top frequency 3%. Across 120 crystals, r²SCAN's static permittivity was typically 4% off below 20, and 21% above. Our DFT code gives the electrons' response and force constants. A repeat uses VASP. Our own scripts take slopes where runs give only forces or Berry phases, impose symmetry and sum rules, find the modes, and apply Gonze and Lee's formulas."}, "notes": ["Our DFT code calculated the response to a field and the vibrations at Γ by perturbation theory in r²SCAN+D3, for the relaxed crystal."], "values": {"electronic_permittivity": 3.96, "static_permittivity": 8.8, "refractive_index": 1.99, "birefringence": 0.012, "lowest_optical_vibration_at_Γ_in_cm⁻¹": 32, "highest_vibration_at_Γ_without_the_longitudinal_shift_in_cm⁻¹": 565, "highest_vibration_at_Γ_with_the_longitudinal_shift_in_cm⁻¹": 566}, "structure": {"cell": {"a": 6.843, "c": 7.02}, "sites": [["Na", "2a", 0, 0, 0], ["Na", "4d", 0, 0.5, 0.0781], ["P", "2b", 0, 0, 0.5], ["S", "8e", 0.1532, 0.193, 0.3329]], "relaxed_in": "r²SCAN+D3", "starting_structure": "a measured one from the Crystallography Open Database"}, "notes_on_the_results": {"notes": ["Electronic permittivity ε∞, with the ions held: 3.98 in the plane of a and b and 3.93 along c, with a mean of 3.96. Well below the gap and above the vibrations, the mean gives a refractive index of 1.990, and the birefringence is 0.012, with the lower index for a field along c.", "Born charges in e, as means over directions: Na1 +1.22 (principal values +1.12, +1.12 and +1.42), Na2 +1.15 (principal values +1.04, +1.05 and +1.35), P +2.80, S −1.58 (principal values −2.25, −1.26 and −1.22).", "Static permittivity, with the ions free and the cell held: 9.13 in the plane of a and b and 8.12 along c, with a mean of 8.80. Of the 4.84 that the ions add to the mean, 1.39 comes from the vibration at 86 cm⁻¹ (kinetic energy 70% Na and 24% S), 0.70 from that at 105 cm⁻¹ (53% S, 36% Na and 10% P) and 0.70 from that at 106 cm⁻¹ (84% Na and 12% S). The polar vibrations' mean frequency, weighted by what each adds and taken over inverse squares, is 116 cm⁻¹. That leaves out those under 86 cm⁻¹, which together add only 0.08.", "Optical vibrations at Γ, without the longitudinal shift, run from 32 to 565 cm⁻¹, and number 45. The lowest one's kinetic energy is 66% Na and 33% S, and the highest one's 65% P and 34% S. With the field that a long polar wave brings, the highest frequency in any direction is 566 cm⁻¹."]}, "run_times": {"this_calculation": ["Our DFT code, r²SCAN+D3 DFPT Γ-point phonons, permittivity and Born charges with their ground state (16 atoms, 48 k-points, further k-points of its own for the field's response): 66 s on 16 vCPUs (Intel Xeon)."]}}